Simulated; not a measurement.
{"material": "amorphous SiO₂/largely crystalline HfO₂ with an oxide layer of 75% Cs and 25% Pb", "family": "dipole layers between amorphous silica and largely crystalline hafnia", "design": {"dopant": "Cs", "codopant": "Pb", "share": 25}, "added_cations_1e14_per_cm2": {"Cs": 5.44, "Pb": 1.81}, "method": "Learned potentials made this structure. NEP89 quenched the two films, and PET-MAD relaxed them, and then, with every mass set to 25 u, melted the middle of the stack at 5000 K, held it at 3200 K for 4.5 ps, cooled it to 1400 K in 9 ps and then to 100 K, and relaxed it. r²SCAN at 500 eV (PAW, Γ point, dipole correction) then relaxed it for up to 12 steps, towards 0.12 eV/Å. Atoms tagged 0 stayed where the potentials put them, and those tagged 2 moved as one body. The undoped stacks' and crystalline oxides' values were calculated beforehand in the DFT code, with the same PAW files. A threshold shift is the vacuum step of a blank, which is the same stack with a layer of HfO₂, less this stack's.", "check_against_measurements": "This method missed its check: for six elements, differences between mean shifts were 0.32 V off, where 0.25 was allowed and predicting no change gives 0.44. That supports a large change's direction, and not its size. The other quantities are unchecked. No measured shift was compared for Cs. No measured shift was compared for Pb.", "limits": "There is no silicon channel, gate metal or fixed charge, and the layer was put at the interface by hand. The potentials have no explicit long-range electrostatics. PET-MAD's energies favour large dipoles more than r²SCAN's do, so it probably exaggerates differences between layers. The slab's free faces can set its gap. The melt's height is fixed by an assumed volume for each oxide, which the added thickness mostly repeats.", "note": "This is one small glass. Its step scatters from glass to glass by 0.6 to 1.2 V, depending on the layer, so only the mean of many is a prediction. A state's shares are as the DFT code divides it among the atoms, and another division would give other shares.", "zero_of_the_shifts": "The blank only adds HfO₂ to HfO₂, which should shift nothing, yet its vacuum step lies 0.26 ± 0.05 V from that of the stack with no layer, for an unknown cause. So the zero of these shifts is unsure by about that much, and those from the blank were mostly more negative than the measured ones.", "threshold_shift_of_all_cells_V": {"mean": -2.036, "standard_error": 0.105, "cells": 127, "mean_from_the_stack_with_no_layer": -1.767}, "r2SCAN": {"vacuum_step_hafnia_less_silica_eV": 0.106, "slab_gap_eV": 3.864, "highest_filled_state_shares": {"O": 0.95, "Si": 0.0, "Hf": 0.05, "Pb": 0.0, "Cs": 0.0}, "lowest_empty_state_shares": {"O": 0.63, "Si": 0.2, "Hf": 0.01, "Pb": 0.03, "Cs": 0.14}, "threshold_shift_V": -1.396, "largest_force_left_eV_per_angstrom": 0.105, "dopants": {"Cs": {"effective_coordination_number": 5.15, "oxygen_bond_angstrom": 3.078, "share_of_its_oxygens_on_Si": 0.7, "share_of_its_oxygens_on_Hf": 0.43}, "Pb": {"effective_coordination_number": 3.07, "oxygen_bond_angstrom": 2.259, "share_of_its_oxygens_on_Si": 0.67, "share_of_its_oxygens_on_Hf": 0.33}}, "Si_O_Si_bridges": 43, "oxygens_on_one_Si": 10, "O_O_bonds": 0}, "structure_from_the_learned_potentials": {"cell_angstrom": [10.5, 10.5, 30.0], "elements": "O Si O Si O O O Si Si Si Si O O O O O O O Si O O O O O O O O Si Si O O O Si Si Si Si O O O O O Si O Si Si O O Si O O O Si Si Si O O Si O O O O O O O O O O Si Si O O Si O O O Hf Hf O O O O Hf Hf O O Hf O O O Hf Hf O Hf O O O O O O Hf Hf Hf O Hf Hf O O O O O O O O O Hf Hf Hf O O O O Hf Hf O O O Hf O O Hf O Hf Hf O Hf O O O O Hf O O O O Pb O Pb Cs O Cs Cs O O O Cs Cs Cs", "tags": "0001110010001000011100110010001011000011000011100001111111001111101111101221112211222212211111211122221112111111111222212222221111212121221222221111111111111", "positions_angstrom": [[5.39, 8.342, 5.645], [2.246, 3.444, 5.729], [2.34, 6.485, 7.713], [1.779, 2.772, 16.556], [1.06, 4.45, 11.182], [4.696, 0.34, 14.069], [1.194, 2.421, 5.011], [0.856, 8.887, 6.227], [7.668, 4.423, 9.898], [4.861, 2.137, 6.343], [2.404, 6.354, 6.084], [0.125, 1.775, 7.336], [8.619, 9.491, 10.844], [1.341, 10.381, 5.79], [5.27, 7.155, 7.96], [6.27, 3.005, 6.355], [5.158, 4.375, 8.204], [3.174, 3.843, 9.813], [3.189, 5.656, 17.452], [5.866, 5.296, 13.079], [3.773, 2.955, 5.436], [7.704, 4.504, 8.239], [6.663, 9.287, 12.908], [3.98, 9.33, 12.116], [3.962, 6.274, 5.715], [1.108, 8.76, 7.825], [2.562, 8.07, 9.979], [6.443, 4.4, 7.208], [5.823, 9.786, 6.259], [7.312, 9.922, 5.67], [7.106, 0.595, 9.587], [1.628, 7.661, 5.489], [5.953, 6.109, 11.742], [6.552, 1.707, 10.587], [0.986, 2.712, 8.316], [5.941, 8.342, 8.816], [6.418, 5.698, 6.216], [5.719, 9.681, 7.887], [2.233, 4.217, 17.472], [7.145, 7.225, 11.611], [4.353, 1.982, 7.894], [0.433, 1.247, 5.833], [5.031, 0.62, 5.785], [8.786, 10.09, 6.222], [7.967, 8.53, 12.168], [5.182, 8.779, 10.113], [2.323, 7.055, 17.5], [1.553, 7.498, 8.726], [9.752, 8.802, 5.959], [9.444, 0.815, 5.371], [1.853, 4.984, 5.394], [2.068, 3.145, 10.802], [0.065, 5.087, 10.033], [3.926, 8.202, 10.911], [9.177, 8.214, 13.109], [2.479, 2.391, 12.12], [5.339, 10.202, 12.753], [5.236, 2.496, 10.167], [0.121, 3.906, 8.964], [8.699, 10.322, 7.838], [7.532, 8.31, 8.966], [6.362, 5.184, 10.434], [9.017, 5.139, 10.502], [0.458, 6.583, 9.51], [1.462, 2.014, 9.718], [2.088, 3.343, 7.328], [4.416, 6.751, 11.442], [8.086, 9.832, 9.305], [4.413, 3.193, 8.992], [7.689, 2.911, 10.598], [6.005, 1.0, 11.938], [5.295, 6.881, 6.359], [6.14, 9.366, 19.355], [7.834, 0.614, 24.985], [7.505, 9.364, 23.171], [4.814, 5.827, 20.832], [7.458, 0.538, 19.827], [3.614, 7.562, 20.813], [10.274, 0.619, 24.934], [4.977, 9.37, 22.975], [0.872, 9.398, 19.253], [2.177, 4.066, 19.755], [1.143, 4.114, 23.46], [2.582, 4.113, 24.987], [5.024, 7.618, 24.933], [8.979, 5.864, 24.56], [0.853, 4.114, 21.37], [7.833, 4.114, 24.989], [2.256, 2.364, 23.172], [10.034, 2.3, 20.841], [7.47, 7.662, 19.842], [6.335, 2.334, 19.43], [7.455, 4.276, 19.402], [8.828, 0.584, 21.278], [2.583, 0.613, 24.986], [6.1, 0.592, 21.345], [8.618, 9.337, 19.337], [2.629, 2.879, 15.196], [7.506, 2.365, 23.173], [3.728, 5.863, 24.561], [3.729, 9.362, 24.56], [6.393, 4.115, 23.461], [8.915, 4.059, 20.781], [10.053, 5.882, 20.858], [10.069, 9.386, 20.854], [2.255, 9.364, 23.172], [3.497, 2.465, 19.315], [6.104, 7.614, 21.346], [8.711, 6.098, 19.274], [1.024, 5.86, 19.48], [2.092, 1.383, 17.365], [6.144, 4.164, 21.26], [8.889, 1.852, 19.116], [3.609, 4.163, 21.194], [4.821, 2.395, 20.852], [1.142, 0.614, 23.461], [8.979, 2.364, 24.562], [10.274, 4.119, 24.93], [10.228, 2.371, 22.976], [8.87, 7.641, 21.258], [7.834, 7.614, 24.986], [1.143, 7.614, 23.458], [8.979, 9.364, 24.561], [2.583, 7.612, 24.984], [10.227, 9.373, 22.974], [10.227, 5.873, 22.975], [4.674, 9.388, 20.777], [0.897, 0.601, 21.22], [0.945, 2.458, 19.438], [2.088, 7.778, 19.452], [2.256, 5.862, 23.172], [2.21, 0.729, 19.38], [6.393, 7.614, 23.46], [3.62, 0.633, 20.961], [6.392, 0.613, 23.46], [6.232, 5.964, 19.346], [7.506, 5.863, 23.174], [10.274, 7.619, 24.931], [3.373, 9.445, 19.104], [3.728, 2.363, 24.562], [4.978, 2.37, 22.978], [5.023, 4.118, 24.933], [5.024, 0.616, 24.932], [4.977, 5.873, 22.976], [8.884, 2.1, 16.894], [3.645, 5.516, 19.047], [4.164, 2.544, 13.572], [8.59, 4.743, 13.506], [0.888, 7.688, 21.257], [0.805, 10.151, 12.285], [10.038, 6.101, 16.775], [4.257, 5.642, 16.318], [0.204, 3.098, 16.311], [7.906, 3.967, 17.507], [5.197, 2.87, 16.809], [2.9, 5.819, 13.831], [4.71, 8.823, 16.449]]}, "structure_after_r2SCAN": {"cell_angstrom": [10.5, 10.5, 30.0], "elements": "O Si O Si O O O Si Si Si Si O O O O O O O Si O O O O O O O O Si Si O O O Si Si Si Si O O O O O Si O Si Si O O Si O O O Si Si Si O O Si O O O O O O O O O O Si Si O O Si O O O Hf Hf O O O O Hf Hf O O Hf O O O Hf Hf O Hf O O O O O O Hf Hf Hf O Hf Hf O O O O O O O O O Hf Hf Hf O O O O Hf Hf O O O Hf O O Hf O Hf Hf O Hf O O O O Hf O O O O Pb O Pb Cs O Cs Cs O O O Cs Cs Cs", "tags": "0001110010001000011100110010001011000011000011100001111111001111101111101221112211222212211111211122221112111111111222212222221111212121221222221111111111111", "positions_angstrom": [[5.39, 8.342, 5.645], [2.246, 3.444, 5.729], [2.34, 6.485, 7.713], [2.84, 3.792, 16.793], [1.071, 4.494, 11.167], [4.675, 0.498, 14.026], [1.194, 2.421, 5.011], [0.856, 8.887, 6.227], [7.682, 4.449, 9.907], [4.861, 2.137, 6.343], [2.404, 6.354, 6.084], [0.125, 1.775, 7.336], [8.529, 9.598, 10.846], [1.341, 10.381, 5.79], [5.27, 7.155, 7.96], [6.27, 3.005, 6.355], [5.158, 4.375, 8.204], [3.17, 3.896, 9.78], [4.386, 6.666, 17.658], [5.957, 5.331, 13.086], [3.773, 2.955, 5.436], [7.704, 4.504, 8.239], [6.567, 9.322, 12.933], [3.943, 9.379, 12.094], [3.962, 6.274, 5.715], [1.108, 8.76, 7.825], [2.573, 8.056, 9.973], [6.443, 4.4, 7.208], [5.823, 9.786, 6.259], [7.312, 9.922, 5.67], [7.073, 0.667, 9.496], [1.628, 7.661, 5.489], [6.011, 6.149, 11.743], [6.54, 1.744, 10.551], [0.986, 2.712, 8.316], [5.941, 8.342, 8.816], [6.418, 5.698, 6.216], [5.719, 9.681, 7.887], [3.401, 5.24, 17.63], [7.191, 7.288, 11.657], [4.353, 1.982, 7.894], [0.433, 1.247, 5.833], [5.031, 0.62, 5.785], [8.786, 10.09, 6.222], [7.91, 8.672, 12.177], [5.184, 8.78, 10.112], [3.524, 8.069, 17.685], [1.553, 7.498, 8.726], [9.752, 8.802, 5.959], [9.444, 0.815, 5.371], [1.853, 4.984, 5.394], [2.098, 3.216, 10.82], [0.063, 5.095, 10.032], [3.928, 8.216, 10.92], [9.118, 8.462, 13.15], [2.562, 2.532, 12.159], [5.276, 10.288, 12.743], [5.206, 2.531, 10.175], [0.121, 3.906, 8.964], [8.699, 10.322, 7.838], [7.53, 8.338, 8.968], [6.386, 5.258, 10.416], [9.022, 5.162, 10.506], [0.441, 6.593, 9.485], [1.496, 2.051, 9.735], [2.088, 3.343, 7.328], [4.465, 6.79, 11.482], [8.039, 9.883, 9.289], [4.395, 3.205, 8.986], [7.672, 2.937, 10.57], [6.03, 0.99, 11.877], [5.295, 6.881, 6.359], [7.284, 10.439, 19.543], [8.974, 1.686, 25.174], [8.646, 10.436, 23.361], [5.96, 6.886, 21.03], [8.598, 1.606, 20.022], [4.759, 8.609, 20.98], [11.415, 1.691, 25.124], [6.117, 10.443, 23.165], [2.013, 10.453, 19.439], [3.325, 5.116, 19.966], [2.284, 5.186, 23.65], [3.723, 5.185, 25.176], [6.164, 8.691, 25.123], [10.12, 6.937, 24.75], [1.985, 5.185, 21.557], [8.974, 5.186, 25.178], [3.397, 3.436, 23.362], [11.17, 3.374, 21.033], [8.617, 8.731, 20.037], [7.462, 3.398, 19.596], [8.572, 5.343, 19.582], [9.97, 1.657, 21.464], [3.724, 1.686, 25.176], [7.242, 1.665, 21.53], [9.765, 10.409, 19.53], [3.58, 3.846, 15.356], [8.646, 3.438, 23.363], [4.868, 6.936, 24.751], [4.869, 10.435, 24.75], [7.534, 5.188, 23.651], [10.051, 5.126, 20.944], [11.197, 6.945, 21.041], [11.21, 10.452, 21.042], [3.396, 10.436, 23.362], [4.634, 3.519, 19.514], [7.244, 8.691, 21.533], [9.856, 7.16, 19.453], [2.177, 6.915, 19.663], [3.22, 2.418, 17.576], [7.291, 5.227, 21.431], [10.018, 2.936, 19.304], [4.747, 5.223, 21.407], [5.964, 3.456, 21.038], [2.283, 1.687, 23.65], [10.12, 3.437, 24.752], [11.415, 5.192, 25.12], [11.369, 3.444, 23.166], [10.015, 8.705, 21.444], [8.975, 8.686, 25.175], [2.284, 8.687, 23.648], [10.119, 10.436, 24.75], [3.724, 8.685, 25.174], [11.368, 10.446, 23.164], [11.367, 6.945, 23.165], [5.823, 10.446, 20.967], [2.04, 1.665, 21.404], [2.086, 3.521, 19.636], [3.235, 8.835, 19.64], [3.396, 6.935, 23.361], [3.346, 1.775, 19.607], [7.533, 8.687, 23.65], [4.763, 1.69, 21.162], [7.533, 1.686, 23.649], [7.373, 7.039, 19.538], [8.646, 6.936, 23.364], [11.415, 8.692, 25.121], [4.516, 10.504, 19.298], [4.869, 3.436, 24.752], [6.119, 3.442, 23.167], [6.164, 5.191, 25.123], [6.165, 1.688, 25.122], [6.117, 6.945, 23.166], [9.947, 3.151, 17.112], [4.813, 6.516, 19.243], [4.414, 2.859, 13.5], [8.616, 5.816, 14.153], [2.037, 8.752, 21.433], [0.812, 10.367, 12.209], [11.181, 7.082, 16.997], [5.475, 6.626, 16.535], [1.271, 4.162, 16.641], [8.96, 5.03, 17.656], [6.223, 3.769, 16.874], [3.63, 6.656, 14.348], [5.77, 9.815, 16.617]]}, "run_times": ["melt and quench of 2 cells with the learned potential PET-MAD, 64 runs (157 atoms): 2,016 to 4,639 s each on 4 vCPUs (AMD EPYC, Intel Xeon).", "r²SCAN relaxation, 127 runs (157 atoms): 111 to 1,214 s each on 16 vCPUs (AMD EPYC, Intel Xeon).", "HSE06 single point, 4 runs (157 atoms): 427 to 659 s each on 16 vCPUs (AMD EPYC)."]}